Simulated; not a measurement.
{"formula": "RuAl6", "space_group": "Cmcm", "property": "a calculation that gave no result", "of": {"calculation": "a search for hops in a learned potential", "settings": {"ion": "Al", "by": "vacancy"}}, "method": {"name": "a search for hops in a learned potential, for the crystal as relaxed in r²SCAN", "program": "UPET 0.3.1, and the DFT code"}, "structure": {"cell": {"a": 7.463, "b": 6.514, "c": 8.934}, "sites": [["Ru", "4c", 0, 0.0353, 0.25], ["Al", "8e", 0.1805, 0, 0], ["Al", "8f", 0, 0.3577, 0.0988], ["Al", "8g", 0.1804, 0.7012, 0.25]], "relaxed_in": "r²SCAN", "starting_structure": "a calculated one from the Materials Project"}, "ground_state": {"method": "r²SCAN", "program": "dft", "energy_above_hull_meV_per_atom": 0, "magnetic_order": "none"}, "notes_on_the_results": {"notes": ["No barrier is given for Al by vacancies, since the lowest path that was found between Al's own sites needs a hop of 2.83 Å, while Ru's lie 2.50 Å from them, so that a cycle of jumps through those, which isn't tried, may be lower. So DFT had no sound path to calculate. The search ran in the learned potential PET-MAD, in a supercell of 56 atoms that repeats every 9.9 Å, with the crystal's lattice held. The vacancy and its saddles were then relaxed again in a cell of 280 atoms (17.5 Å), whose energies are given. The vacancy is lowest at Al1. It is 0.01 eV higher at Al2 and 0.99 eV higher at Al3. Energies are counted from the vacancy's lowest form. The vacancy's lowest hops are one from Al1 to Al2, of 2.83 Å, with its saddle at 0.05 eV (0.64 in the smaller cell); one from Al2 to Al2, of 2.70 Å along c, at 0.41 eV; one from Al1 to Al2, of 2.71 Å, at 0.64 eV; one from Al2 to Al2, of 2.56 Å in the bc plane, at 0.80 eV; one from Al2 to Al3, of 2.92 Å along ⟨211⟩, at 0.99 eV. Of 14 candidate hops, 5 were followed to a saddle. As the potential relaxes them, without DFT, the hops that it followed to a saddle cross the crystal along c at 0.41 eV, which fails a check and may be far off. That figure doesn't count as a value. Every barrier, place, length and energy here, but the perfect crystal's, comes from structures that the learned potential relaxed and DFT didn't. Within one search, any second potential only recalculates the energies, with no atom moved, and its figures aren't given here."]}, "run_times": {"this_calculation": ["The learned potential PET-MAD, relaxations and nudged elastic bands for a vacancy's hops (55 atoms, at least 5 paths, minima and saddles relaxed again with 279 atoms): 5.6 min on 16 vCPUs (Intel Xeon)."]}}